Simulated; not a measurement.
{"formula": "V4GaAl", "space_group": "Cmmm", "property": "electric field gradients and quadrupole couplings", "method": {"name": "r²SCAN", "program": "dft", "known_error": "In our tests on 74 crystals, none a known magnet or with a U, 83 quadrupole couplings lay typically 10% from the measured ones, but small ones can be far off, and in four salts with nearly degenerate d orbitals Fe's Mössbauer splittings were mostly 1.6 to 3 times too large."}, "notes": ["The gradients are for atoms at rest. Vzz is the tensor's principal value of largest size. A coupling is the size of eQVzz/h, for the isotope's tabulated quadrupole moment Q (Stone, IAEA, INDC(NDS)-0833, 2021). A site's number counts its element's sites in the structure's order.", "The gradients are those of the magnetic state, whose order, uneven filling of the orbitals or slight distortion can give a site a gradient or an asymmetry that the structure's symmetry forbids. Where it makes a site's atoms differ, the largest is given. An NQR line leaves out the hyperfine field of that order, which would split it."], "caution": "Some of these results are doubtful; see the notes after them.", "values": {"sites": {"V1": {"Vzz_1e21_V_per_m2": 1.07, "asymmetry": 0.72, "isotope": "51V", "quadrupole_coupling_size_MHz": 1.34, "highest_NQR_line_MHz": 0.272}, "V2": {"Vzz_1e21_V_per_m2": 1.39, "asymmetry": 0.79, "isotope": "51V", "quadrupole_coupling_size_MHz": 1.74, "highest_NQR_line_MHz": 0.349}, "Ga": {"Vzz_1e21_V_per_m2": -5.26, "asymmetry": 0.21, "isotope": "69Ga", "quadrupole_coupling_size_MHz": 21.7, "highest_NQR_line_MHz": 10.9}, "Al": {"Vzz_1e21_V_per_m2": -2.25, "asymmetry": 0.1, "Vzz_axis": "along b (towards a neighbouring V)", "isotope": "27Al", "quadrupole_coupling_size_MHz": 7.96, "highest_NQR_line_MHz": 2.38}}}, "structure": {"cell": {"a": 4.421, "b": 8.585, "c": 4.437}, "sites": [["V", "4i", 0, 0.3222, 0], ["V", "4j", 0, 0.1798, 0.5], ["Ga", "2a", 0, 0, 0], ["Al", "2c", 0.5, 0, 0.5]], "relaxed_in": "r²SCAN", "starting_structure": "a calculated one from the Alexandria database"}, "ground_state": {"method": "r²SCAN", "program": "dft", "energy_above_hull_meV_per_atom": 53, "magnetic_order": "antiferromagnetic"}, "notes_on_the_results": {"notes": ["By Löwdin's projections, Al's p orbital along the axis of Vzz holds 0.96 electrons, and the two across it 0.81 each on average. These counts move charge from anions to cations, so they compare only between sites with like neighbours, and to about 0.03 electron. In our tests an imbalance of under 0.2 electron followed the gradient poorly.", "At V1, V2 and Ga, a coarser mesh of k-points may change the gradient by up to a quarter, or by 0.04 × 10²¹ V/m² where it is small.", "The remaining notes are on the crystal's structure and ground state.", "DFT often gives a metal weak moments that the real one lacks, so this one's may not be real.", "In its magnetic order, a distortion shifts atoms by up to 0.01 Å, which is averaged out in the structure that is given."]}, "run_times": {"this_property": ["r²SCAN single point with electric field gradients, 2 runs (12 atoms, spin-polarised): 55 s (576 k-points) and 92 s (1,080 k-points) on 16 vCPUs (AMD EPYC).", "r²SCAN single point (12 atoms, 576 k-points, spin-polarised): 66 s on 16 vCPUs (AMD EPYC).", "Together these used 57 vCPU-minutes."]}}